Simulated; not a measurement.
{"fragment": "SiH2", "formula": "SiH2", "face": "Rh(111)", "about": "Part of a network of reactions for the thermal atomic layer deposition of Rh on itself. The slab was cut from the crystal at rev-vdW-DF2's lattice (a = 3.811 Å), and is 6.6 Å thick, with its lowest 50% of atoms held. In rev-vdW-DF2's tests of this slab with Cl, CO and an adatom, a finer k-mesh than the energies' moved an energy of adsorption by up to 0.01 eV (0.6%), a wider cell (where the site was the same) by 0.04 eV (2.1%), and more held layers by 0.06 eV (3.0%), where the percentages are of those energies' mean size. The clean slab has no moment in rev-vdW-DF2, but r²SCAN+rVV10 has a magnetic state that is 3 meV an atom lower, which isn't used.", "method": "Plane-wave PAW DFT. rev-vdW-DF2 made the structures and vibrations, from starts that learned potentials proposed, and r²SCAN+rVV10, optB88-vdW and RPBE are single points on those structures. optB88-vdW is close kin to rev-vdW-DF2, so their agreement shows little, and RPBE has no dispersion, so it binds large fragments too weakly. A star marks what is adsorbed. Each fragment is alone in its cell on a clean face, where a film that grows is crowded and rough. Energies are electronic, with no zero-point energy unless they say so. The slab is Rh64, with its lowest 32 atoms held, in a cell of 1.01 nm² by 22.5 Å, with a dipole correction. Its k-mesh is 2×2 shifted for structures and 3×3 shifted for energies, which are extrapolated from a Gaussian smearing of 0.2 eV. Each energy had a search for lower electronic states. rev-vdW-DF2's also tested for a magnet, and the other methods have spin only where it found one. Free molecules and solids were relaxed in rev-vdW-DF2 too, in cells and meshes of their own, and each method has one cutoff for them and the slab. Atoms count as bonded within 1.22 times the sum of their covalent radii plus 0.1 Å, and hollows of different stacking aren't told apart. Wavenumbers are with the slab held still, so by the reduced mass the stretch of a bond to one of its atoms is too low, by up to about half where that atom is much the lighter.", "search": "The learned potential PET-MAD relaxed 32 starts, which were made by docking it at random sites. It then tried 16 changes to the lowest. Another learned potential relaxed 96 more starts. DFT relaxed 4 of the proposed structures.", "known_errors": ["Against 9 binding energies of H, O and small molecules on Ru, Rh and Ir, derived from measurements, the mean absolute error was 0.33 eV (29% of the mean size) in rev-vdW-DF2, 0.49 (43%) in r²SCAN+rVV10, 0.33 (29%) in optB88-vdW and 0.29 (25%) in RPBE. In rev-vdW-DF2, all of them were too strong. RPBE's error is mostly that of NH₃ and two alkanes, which it binds too weakly or not at all. In rev-vdW-DF2, 7 differences between them of over 0.2 eV (0.61 on average) were 25% off, and 100% had the right sign. So rev-vdW-DF2 missed our pass mark (0.2 eV and 25%, with differences under 50% off and 85% right in sign). Trends between faces are barely tested. No measured case had a halogen, a precursor or a large ligand, or was on Mo or a compound.", "A random 75 early fragments were searched again, about three times as hard and from another seed. In rev-vdW-DF2 that found a state over 0.1 eV lower (3% of a mean formation energy) in 6 of them, by at most 0.8 eV. The larger ones among them had had about 50 to 65 starts on PET-MAD, where later ones have 112."], "first_starts_that_became_something_else_on_PET-MAD": {"2 H* + Si*": 15, "SiH* + H*": 14}, "formation_energy_eV": {"reaction": "SiH4(g) → SiH2* + H2(g)", "rev-vdW-DF2": -1.78, "r²SCAN+rVV10": -2.01, "optB88-vdW": -1.59, "RPBE": -1.16, "range": "0.85 eV, 52% of their mean size (0.42 eV without RPBE)", "signs": "agree"}, "in_rev-vdW-DF2": {"bonded": "Si to 3 Rh; H to 1 Rh (×2)", "bonds_to_the_slab_Å": {"Si1–Rh(s)": [2.31, 2.39, 2.4], "H2–Rh(s)": [1.63], "H3–Rh(s)": [1.64]}, "own_bonds_Å": {"Si1–H3": 1.9}, "bader_charge_e": 0.58, "bader_charges_e": {"Si1": 0.93, "H2": -0.17, "H3": -0.18}, "work_function_eV": {"clean": 5.43, "with_it": 5.26}, "d_band_centre_of_the_bonded_atoms_when_clean_eV": -1.77, "largest_move_of_a_slab_atom_Å": 0.14, "wavenumbers_cm-1": "119 147 257 283 321 340 393 1706 1722", "structure_Å": "Si1 0.00 0.00 1.84; H2 1.44 1.24 1.72; H3 -1.45 1.22 1.74; Rh(s) 0.01 -1.47 0.06; Rh(s) -1.38 0.93 0.13; Rh(s) 1.39 0.93 0.12"}, "doubts": ["Some of these results are doubtful; see the notes after them."], "notes_on_the_results": {"doubts": ["In DFT 2 of its 4 starts didn't stay whole, and the lowest of those became 2 H* + Si*, so this minimum may be a high and short-lived one, whose energy is no guide to how strongly the face binds it."]}, "run_times": ["a search for a fragment's poses with the learned potential PET-MAD (67 atoms): 159 s on 16 vCPUs (AMD EPYC).", "relaxations with a learned potential, and not DFT (67 atoms): 10 s on one shared H100.", "rev-vdW-DF2 relaxation of a slab, 5 runs (64 to 67 atoms): 27 to 353 s each on 16 vCPUs (AMD EPYC, Intel Xeon).", "rev-vdW-DF2 single point on a slab, with a search for lower electronic states, 3 runs (64 to 67 atoms): 21 to 254 s each on 16 vCPUs (AMD EPYC).", "r²SCAN+rVV10 single point on a slab, with a search for lower electronic states, 2 runs (64 to 67 atoms): 103 to 223 s each on 16 vCPUs (AMD EPYC).", "optB88-vdW single point on a slab, with a search for lower electronic states, 2 runs (64 to 67 atoms): 43 to 47 s each on 16 vCPUs (AMD EPYC).", "RPBE single point on a slab, with a search for lower electronic states, 2 runs (64 to 67 atoms): 26 to 50 s each on 16 vCPUs (AMD EPYC, Intel Xeon).", "rev-vdW-DF2 force constants of an adsorbate by finite differences in the DFT code (67 atoms): 205 s on 16 vCPUs (AMD EPYC)."]}